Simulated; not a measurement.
{"material": "amorphous SiO₂/largely crystalline HfO₂ with an oxide layer of 75% Y and 25% Lu", "family": "dipole layers between amorphous silica and largely crystalline hafnia", "design": {"dopant": "Y", "codopant": "Lu", "share": 25}, "added_cations_1e14_per_cm2": {"Lu": 1.81, "Y": 5.44}, "method": "Learned potentials made this structure. NEP89 quenched the two films, and PET-MAD relaxed them, and then, with every mass set to 25 u, melted the middle of the stack at 5000 K, held it at 3200 K for 4.5 ps, cooled it to 1400 K in 9 ps and then to 100 K, and relaxed it. r²SCAN at 500 eV (PAW, Γ point, dipole correction) then relaxed it for up to 12 steps, towards 0.12 eV/Å. Atoms tagged 0 stayed where the potentials put them, and those tagged 2 moved as one body. The undoped stacks' and crystalline oxides' values were calculated beforehand in the DFT code, with the same PAW files. A threshold shift is the vacuum step of a blank, which is the same stack with a layer of HfO₂, less this stack's.", "check_against_measurements": "This method missed its check: for six elements, differences between mean shifts were 0.32 V off, where 0.25 was allowed and predicting no change gives 0.44. That supports a large change's direction, and not its size. The other quantities are unchecked. No measured shift was compared for Lu. Measured with Y alone, in other stacks: −0.14 V for 0.1 nm of its oxide, and −0.22 V for 0.7 nm (Zheng et al., IEEE Transactions on Electron Devices, 2022).", "limits": "There is no silicon channel, gate metal or fixed charge, and the layer was put at the interface by hand. The potentials have no explicit long-range electrostatics. PET-MAD's energies favour large dipoles more than r²SCAN's do, so it probably exaggerates differences between layers. The slab's free faces can set its gap. The melt's height is fixed by an assumed volume for each oxide, which the added thickness mostly repeats.", "note": "This is one small glass. Its step scatters from glass to glass by 0.6 to 1.2 V, depending on the layer, so only the mean of many is a prediction. A state's shares are as the DFT code divides it among the atoms, and another division would give other shares.", "zero_of_the_shifts": "The blank only adds HfO₂ to HfO₂, which should shift nothing, yet its vacuum step lies 0.26 ± 0.05 V from that of the stack with no layer, for an unknown cause. So the zero of these shifts is unsure by about that much, and those from the blank were mostly more negative than the measured ones.", "threshold_shift_of_all_cells_V": {"mean": -0.288, "standard_error": 0.077, "cells": 128, "mean_from_the_stack_with_no_layer": -0.024}, "r2SCAN": {"vacuum_step_hafnia_less_silica_eV": -0.068, "slab_gap_eV": 3.574, "highest_filled_state_shares": {"O": 0.91, "Si": 0.01, "Hf": 0.03, "Y": 0.01, "Lu": 0.04}, "lowest_empty_state_shares": {"O": 0.55, "Si": 0.43, "Hf": 0.0, "Y": 0.01, "Lu": 0.0}, "threshold_shift_V": -1.622, "largest_force_left_eV_per_angstrom": 0.056, "dopants": {"Lu": {"effective_coordination_number": 6.68, "oxygen_bond_angstrom": 2.21, "share_of_its_oxygens_on_Si": 0.25, "share_of_its_oxygens_on_Hf": 1.0}, "Y": {"effective_coordination_number": 5.61, "oxygen_bond_angstrom": 2.257, "share_of_its_oxygens_on_Si": 0.5, "share_of_its_oxygens_on_Hf": 0.69}}, "Si_O_Si_bridges": 40, "oxygens_on_one_Si": 16, "O_O_bonds": 0}, "structure_from_the_learned_potentials": {"cell_angstrom": [10.5, 10.5, 29.0], "elements": "O O O O O O O O O Si O O Si Si O Si Si Si O O O O O O O Si O O O O O Si O O O O O O O O O O Si Si Si O Si O O O Si O O O Si Si O O Si Si Si O Si O Si Si O O Si O Si Si O Hf O O O O O O O Hf Hf O O O Hf Hf O Hf O O O Hf Hf O Hf O O O Hf O O O O O O Hf O O O O Hf O O Hf O Hf Hf O O O O Hf O Hf O O O O O Hf O Hf Hf O Hf Hf O Hf O Hf O O O Y O O Lu Y O O Y O O O O O Y O Y Lu O Y", "tags": "10010001001010111010110111011000110111100011001000000010111011111011000022212112122111212112221111111212121121222111112212211211122222122122212211111111111111111111", "positions_angstrom": [[2.143, 2.37, 10.254], [7.977, 2.748, 6.827], [0.426, 9.484, 7.409], [4.188, 0.075, 17.611], [2.584, 2.646, 5.699], [4.185, 0.449, 6.16], [9.515, 9.741, 5.222], [2.029, 6.318, 9.929], [2.039, 4.202, 7.726], [7.746, 1.691, 8.022], [0.149, 10.078, 12.272], [6.371, 1.012, 7.565], [3.108, 1.822, 9.132], [0.568, 9.525, 5.783], [5.957, 4.218, 13.394], [5.076, 4.323, 9.252], [10.273, 6.058, 14.08], [9.56, 9.828, 8.197], [6.09, 10.214, 10.403], [1.297, 8.131, 5.285], [8.328, 6.062, 10.229], [3.759, 0.425, 9.731], [8.597, 4.931, 5.585], [8.802, 8.168, 11.773], [7.462, 1.98, 9.591], [4.051, 1.329, 14.07], [0.085, 3.268, 6.197], [7.261, 5.714, 15.218], [5.048, 4.188, 10.901], [8.351, 9.051, 7.441], [9.152, 0.88, 8.027], [5.559, 10.349, 6.818], [4.068, 2.468, 12.856], [9.446, 5.732, 12.671], [2.138, 6.81, 7.461], [1.321, 6.44, 13.839], [9.781, 9.474, 9.753], [6.376, 2.056, 11.858], [5.501, 0.689, 14.34], [9.245, 4.48, 8.169], [2.243, 1.184, 7.852], [7.773, 6.522, 7.536], [8.371, 6.594, 11.807], [2.718, 7.597, 10.63], [9.147, 3.828, 6.661], [1.614, 5.299, 5.402], [5.367, 3.27, 12.219], [8.038, 7.598, 5.2], [1.598, 0.23, 5.45], [6.657, 4.666, 8.796], [1.607, 3.85, 6.207], [4.051, 5.562, 8.719], [10.165, 6.702, 6.565], [6.602, 9.758, 5.678], [7.026, 1.002, 10.83], [1.216, 6.734, 6.126], [3.393, 1.953, 15.462], [2.819, 0.303, 13.684], [4.788, 9.702, 9.571], [2.69, 1.112, 6.282], [6.23, 5.754, 13.939], [2.112, 8.235, 11.877], [9.404, 9.614, 11.348], [4.043, 8.293, 10.061], [9.846, 0.567, 16.133], [8.066, 5.465, 8.717], [4.361, 2.9, 8.757], [8.315, 0.317, 11.502], [8.619, 6.443, 6.164], [5.19, 9.317, 8.05], [2.451, 5.576, 8.474], [8.099, 9.102, 5.829], [5.586, 3.935, 21.983], [4.116, 7.436, 23.37], [2.821, 2.189, 23.745], [4.265, 5.768, 19.992], [5.263, 9.185, 23.796], [9.424, 9.217, 19.838], [6.911, 9.236, 20.032], [8.116, 3.937, 21.793], [1.853, 7.542, 18.049], [6.703, 5.685, 22.274], [1.452, 2.189, 22.27], [1.762, 5.664, 20.053], [1.824, 3.783, 18.101], [8.63, 9.914, 15.662], [1.453, 9.187, 22.268], [5.692, 5.709, 18.634], [0.014, 2.185, 23.797], [3.112, 0.342, 19.666], [6.995, 5.707, 20.188], [2.822, 9.19, 23.743], [2.82, 5.692, 23.744], [4.116, 0.436, 23.373], [8.477, 3.976, 19.686], [4.234, 2.039, 19.605], [3.067, 3.897, 19.642], [1.796, 2.151, 20.178], [0.702, 1.732, 16.207], [4.562, 4.072, 18.143], [3.009, 7.418, 19.677], [2.866, 7.437, 21.786], [8.731, 1.729, 15.595], [5.261, 5.685, 23.796], [9.512, 5.719, 19.767], [8.071, 5.688, 23.75], [6.933, 2.253, 20.036], [5.786, 2.419, 18.324], [0.336, 3.938, 21.984], [4.246, 9.093, 19.741], [0.337, 7.438, 21.983], [0.015, 9.187, 23.796], [9.367, 7.437, 23.376], [6.349, 2.404, 16.387], [9.598, 0.457, 17.831], [3.531, 6.983, 15.958], [6.845, 0.466, 18.07], [2.533, 0.229, 16.256], [4.115, 3.935, 23.374], [8.116, 0.437, 21.791], [4.486, 7.234, 17.764], [8.073, 2.189, 23.751], [8.118, 7.436, 21.792], [6.878, 0.531, 15.807], [10.084, 4.87, 15.213], [6.704, 2.188, 22.276], [9.423, 2.146, 19.919], [9.607, 3.854, 17.875], [2.839, 8.792, 15.513], [2.866, 0.438, 21.787], [5.588, 0.438, 21.984], [9.369, 0.436, 23.374], [0.338, 0.437, 21.98], [1.452, 5.689, 22.27], [8.412, 7.425, 19.654], [5.263, 2.186, 23.8], [6.704, 9.187, 22.273], [8.302, 0.435, 19.636], [5.59, 7.436, 21.983], [9.366, 3.936, 23.377], [8.072, 9.19, 23.749], [5.688, 9.163, 18.261], [2.864, 3.938, 21.789], [0.014, 5.688, 23.798], [6.246, 9.115, 16.282], [1.138, 8.648, 13.884], [7.079, 4.157, 18.16], [1.771, 0.369, 18.15], [0.472, 2.187, 18.446], [0.603, 5.674, 18.029], [2.315, 5.546, 16.232], [9.694, 7.506, 14.6], [1.592, 3.603, 15.273], [6.97, 7.363, 18.172], [1.725, 9.158, 20.153], [4.864, 6.424, 14.532], [9.546, 7.479, 17.784], [0.581, 9.887, 15.88], [8.104, 7.792, 16.085], [1.128, 2.935, 13.388], [8.212, 3.804, 16.126], [0.414, 9.119, 18.323], [6.938, 6.507, 12.633], [1.595, 1.452, 12.134]]}, "structure_after_r2SCAN": {"cell_angstrom": [10.5, 10.5, 29.0], "elements": "O O O O O O O O O Si O O Si Si O Si Si Si O O O O O O O Si O O O O O Si O O O O O O O O O O Si Si Si O Si O O O Si O O O Si Si O O Si Si Si O Si O Si Si O O Si O Si Si O Hf O O O O O O O Hf Hf O O O Hf Hf O Hf O O O Hf Hf O Hf O O O Hf O O O O O O Hf O O O O Hf O O Hf O Hf Hf O O O O Hf O Hf O O O O O Hf O Hf Hf O Hf Hf O Hf O Hf O O O Y O O Lu Y O O Y O O O O O Y O Y Lu O Y", "tags": "10010001001010111010110111011000110111100011001000000010111011111011000022212112122111212112221111111212121121222111112212211211122222122122212211111111111111111111", "positions_angstrom": [[2.158, 2.466, 10.167], [7.977, 2.748, 6.827], [0.426, 9.484, 7.409], [4.131, -0.027, 17.179], [2.584, 2.646, 5.699], [4.185, 0.449, 6.16], [9.515, 9.741, 5.222], [2.014, 6.293, 9.914], [2.039, 4.202, 7.726], [7.746, 1.691, 8.022], [0.058, 10.187, 12.236], [6.371, 1.012, 7.565], [3.129, 1.848, 9.101], [0.568, 9.525, 5.783], [5.994, 4.211, 13.279], [5.076, 4.33, 9.208], [10.357, 6.002, 13.846], [9.56, 9.828, 8.197], [6.07, 10.208, 10.375], [1.297, 8.131, 5.285], [8.353, 6.124, 10.158], [3.753, 0.443, 9.707], [8.597, 4.931, 5.585], [8.824, 8.177, 11.748], [7.46, 1.99, 9.577], [4.007, 1.356, 13.83], [0.085, 3.268, 6.197], [7.247, 5.729, 14.995], [5.026, 4.239, 10.837], [8.351, 9.051, 7.441], [9.152, 0.88, 8.027], [5.559, 10.349, 6.818], [4.004, 2.557, 12.697], [9.438, 5.656, 12.502], [2.138, 6.81, 7.461], [1.375, 6.436, 13.511], [9.755, 9.48, 9.743], [6.327, 2.077, 11.782], [5.409, 0.605, 13.976], [9.245, 4.48, 8.169], [2.243, 1.184, 7.852], [7.773, 6.522, 7.536], [8.384, 6.609, 11.728], [2.657, 7.636, 10.526], [9.147, 3.828, 6.661], [1.614, 5.299, 5.402], [5.34, 3.302, 12.12], [8.038, 7.598, 5.2], [1.598, 0.23, 5.45], [6.657, 4.666, 8.796], [1.607, 3.85, 6.207], [4.051, 5.562, 8.719], [10.165, 6.702, 6.565], [6.602, 9.758, 5.678], [6.981, 1.006, 10.795], [1.216, 6.734, 6.126], [3.427, 1.963, 15.249], [2.714, 0.399, 13.48], [4.764, 9.703, 9.563], [2.69, 1.112, 6.282], [6.2, 5.772, 13.749], [1.9, 8.435, 11.574], [9.355, 9.646, 11.325], [4.037, 8.286, 10.044], [9.801, 0.509, 15.699], [8.066, 5.465, 8.717], [4.391, 2.897, 8.698], [8.242, 0.312, 11.485], [8.619, 6.443, 6.164], [5.19, 9.317, 8.05], [2.451, 5.576, 8.474], [8.099, 9.102, 5.829], [5.54, 3.872, 21.511], [4.07, 7.372, 22.899], [2.774, 2.125, 23.274], [4.231, 5.705, 19.532], [5.216, 9.122, 23.324], [9.372, 9.165, 19.397], [6.861, 9.194, 19.575], [8.069, 3.873, 21.321], [1.855, 7.505, 17.527], [6.656, 5.622, 21.802], [1.405, 2.125, 21.799], [1.721, 5.606, 19.549], [1.77, 3.688, 17.605], [8.612, 9.866, 15.16], [1.407, 9.124, 21.796], [5.658, 5.65, 18.178], [-0.032, 2.122, 23.325], [3.08, 0.275, 19.224], [6.952, 5.634, 19.72], [2.775, 9.126, 23.271], [2.773, 5.628, 23.272], [4.07, 0.372, 22.901], [8.419, 3.906, 19.236], [4.179, 1.973, 19.109], [3.013, 3.838, 19.16], [1.756, 2.113, 19.721], [0.669, 1.638, 15.772], [4.512, 4.024, 17.684], [2.977, 7.353, 19.209], [2.82, 7.374, 21.314], [8.707, 1.684, 15.152], [5.214, 5.621, 23.324], [9.469, 5.647, 19.314], [8.024, 5.625, 23.278], [6.872, 2.2, 19.563], [5.733, 2.374, 17.85], [0.29, 3.874, 21.512], [4.21, 9.033, 19.316], [0.291, 7.374, 21.511], [-0.032, 9.124, 23.324], [9.32, 7.373, 22.904], [6.325, 2.354, 15.922], [9.518, 0.397, 17.386], [3.425, 6.992, 15.628], [6.788, 0.419, 17.605], [2.492, 0.181, 15.866], [4.068, 3.871, 22.902], [8.07, 0.373, 21.32], [4.461, 7.214, 17.365], [8.026, 2.125, 23.279], [8.071, 7.372, 21.32], [6.865, 0.471, 15.386], [10.161, 4.877, 15.025], [6.657, 2.124, 21.804], [9.366, 2.072, 19.501], [9.552, 3.765, 17.458], [2.796, 8.785, 15.088], [2.819, 0.374, 21.315], [5.542, 0.374, 21.512], [9.322, 0.372, 22.903], [0.291, 0.373, 21.508], [1.405, 5.625, 21.798], [8.384, 7.358, 19.215], [5.216, 2.122, 23.329], [6.658, 9.123, 21.801], [8.244, 0.375, 19.186], [5.544, 7.372, 21.511], [9.32, 3.873, 22.906], [8.025, 9.126, 23.277], [5.647, 9.104, 17.834], [2.817, 3.874, 21.317], [-0.033, 5.624, 23.326], [6.23, 9.064, 15.855], [1.052, 8.643, 13.633], [7.03, 4.094, 17.696], [1.718, 0.321, 17.751], [0.406, 2.106, 18.027], [0.527, 5.613, 17.557], [2.31, 5.492, 15.879], [9.746, 7.435, 14.349], [1.672, 3.555, 15.059], [6.94, 7.319, 17.745], [1.683, 9.066, 19.686], [4.82, 6.431, 14.256], [9.523, 7.418, 17.377], [0.53, 9.8, 15.565], [8.076, 7.765, 15.72], [1.055, 3.091, 13.146], [8.196, 3.747, 15.716], [0.378, 9.062, 17.885], [6.92, 6.528, 12.465], [1.442, 1.549, 11.983]]}, "run_times": ["melt and quench of 2 cells with the learned potential PET-MAD, 64 runs (164 atoms): 2,551 to 5,134 s each on 4 vCPUs (AMD EPYC, Intel Xeon).", "r²SCAN relaxation, 128 runs (164 atoms): 140 to 786 s each on 16 vCPUs (AMD EPYC, Intel Xeon).", "HSE06 single point, 4 runs (164 atoms): 558 to 772 s each on 16 vCPUs (AMD EPYC)."]}